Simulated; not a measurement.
{"formula": "CaCo2SiC", "space_group": "Cmcm", "property": "Bader charges", "method": {"name": "r²SCAN, with Bader's analysis of the density", "program": "our DFT code", "known_error": "In our tests on over 100 crystals, our DFT code's and VASP's mean charges of an element differed by 0.01 e in the median, and by about 0.3 e at most, in perchlorates, where our DFT code's match a calculation with all the electrons."}, "notes": ["A Bader charge is not an oxidation state: in a salt it's usually smaller, and in an alloy it also counts how the atoms share the space.", "Our own script averages the atoms' charges, and gives any maximum of the density on a bond between two like atoms of a non-metal or metalloid to those atoms.", "Electrons between the atoms, as in an electride, count as an atom's unless the density has a maximum there.", "The remaining notes are on the crystal's structure and ground state.", "r²SCAN puts the magnetic metals Cr, Fe and Co too low in energy beside many of their compounds, so one that has been made can seem unstable, most of all where that element is among its competing phases."], "structure": {"cell": {"a": 3.779, "b": 10.275, "c": 6.653}, "sites": [["Ca", "4c", 0, 0.4484, 0.25], ["Co", "8f", 0, 0.1634, 0.0584], ["Si", "4c", 0, 0.7282, 0.25], ["C", "4a", 0, 0, 0]], "relaxed_in": "r²SCAN", "starting_structure": "a calculated one from the Alexandria database"}, "values": {"mean_charges_e": {"Ca": 1.39, "Co": -0.16, "Si": -0.07, "C": -1.01}, "mean_basin_volumes_Å3": {"Ca": 11.4, "Co": 12.8, "Si": 15.1, "C": 12.5}}, "ground_state": {"method": "r²SCAN", "program": "our DFT code", "energy_above_hull_meV_per_atom": 57, "magnetic_order": "none"}, "run_times": {"this_property": ["Our DFT code, r²SCAN single point with Bader charges (10 atoms, 750 k-points): 53 s on 4 vCPUs (AMD EPYC)."]}}